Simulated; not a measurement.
{"formula": "BaSr3Ni", "space_group": "Pmn2_1", "property": "relaxed structure and formation energy", "method": {"name": "r²SCAN+rVV10", "program": "dft", "known_error": "On layered crystals in our tests, it missed measured formation enthalpies by 0.08 eV per atom and volumes by 1.9% on average. Its competing phases and elements may have used any of our builds. Put on one zero, their energies agreed within 0.13 meV per atom in nine of ten, but about one magnetic run in fifty ended in another state."}, "notes": ["A learned potential took the relaxation's first steps, and DFT finished it. No distortion of lower symmetry was looked for, except any that an order of spins or orbitals brings, so the crystal may be unstable against one.", "The hull is built from a list of measured and predicted phases of these elements, in the same method. Most of those were relaxed by a learned potential and then loosely by DFT, which in a few left the potential's cell as it was.", "In our tests the cohesive energies of 22 transition metals missed by 0.4 eV per atom on average, and a compound carries its elements' errors in proportion.", "The states at the Fermi level are averaged over about 0.1 eV.", "A label such as Sr1 counts that element's sites, in the structure's order."], "caution": "Some of these results are doubtful; see the notes after them.", "structure": {"cell": {"a": 8.553, "b": 7.414, "c": 7.104}, "sites": [["Ba", "2a", 0, 0.1733, 0], ["Sr", "2a", 0, 0.8175, 0.4784], ["Sr", "4b", 0.2496, 0.3419, 0.4877], ["Ni", "2a", 0, 0.4976, 0.2352]], "relaxed_in": "r²SCAN+rVV10", "before_relaxation": {"source": "a calculated one from the Alexandria database", "space_group": "Pmn2_1", "cell": {"a": 8.581, "b": 7.507, "c": 7.103}, "sites": [["Ba", "2a", 0, 0.1702, 0], ["Sr", "2a", 0, 0.817, 0.4802], ["Sr", "4b", 0.2496, 0.3435, 0.4891], ["Ni", "2a", 0, 0.4996, 0.2375]]}}, "values": {"formation_energy_eV_per_atom": 0.039, "energy_above_hull_meV_per_atom": 56, "cohesive_energy_eV_per_atom": 2.55, "band_gap_eV": 0.0, "states_at_fermi_level_per_eV_per_atom": 0.62, "unenhanced_sommerfeld_coefficient_mJ_per_K2_per_mol_of_atoms": 1.47, "density_g_per_cm3": 3.38, "volume_Å3_per_atom": 45.04, "magnetic_order": "ferromagnetic", "kind_of_order_is_decided_in_this_method": true, "net_moment_μB_per_formula_unit": 0.36, "dimensions_of_bonding": 2, "is_polar": true, "nearest_neighbours_Å": {"Ba–Ni": 2.93, "Sr–Ni": 2.93}, "neighbours": {"Ba": "1 Ni at 2.93 Å", "Sr1": "1 Ni at 2.93 Å", "Sr2": "2 Ni at 3.02 Å (134° apart)", "Ni": "1 Ba at 2.93 Å and 5 Sr (1 at 2.93 and 4 at 3.02 Å)"}, "lowest_mixture_of_other_formulas": [{"formula": "BaSr17", "space_group": "C2/m", "share_of_atoms": 0.466, "formation_energy_eV_per_atom": -0.011, "structure_is_by_analogy": true}, {"formula": "Sr2Ni3", "space_group": "P-3m1", "share_of_atoms": 0.333, "formation_energy_eV_per_atom": -0.024, "structure_is_from": "OQMD"}, {"formula": "Ba13Sr2", "space_group": "P-1", "share_of_atoms": 0.201, "formation_energy_eV_per_atom": -0.021, "structure_is_from": "Alexandria"}], "energy_above_that_mixture_meV_per_atom": 56}, "notes_on_the_results": {"notes": ["The strongest bonds, judged by their lengths, form layers, and the shortest contact between those is Ba–Sr at 4.30 Å.", "The formation energy is relative to bcc Ba, fcc Sr (ferromagnetic in r²SCAN+rVV10, unlike the real metal; the moments lower that metal by about 8 meV per Sr atom) and ferromagnetic fcc Ni.", "Another structure of this formula, one from OQMD in space group I4mm, lies 1 meV per atom below the crystal, which counts as a tie, and has nearly the same volume.", "DFT often gives a metal weak moments that the real one lacks, so this one's may not be real.", "The Ba–Sr contact of 4.30 Å isn't counted as a bond, but is at most 5% longer than the mean of the bonds in the metals Ba and Sr, so the crystal's bonding may well be three-dimensional after all."]}, "run_times": {"relaxation_and_ground_state": ["The learned potential PET-OMat, first guess at the structure, which DFT may not use (10 atoms): 9 s on 4 vCPUs (AMD EPYC).", "r²SCAN+rVV10 single point, 2 runs (10 atoms): 19 s (80 k-points, light settings) and 53 s (24 k-points, spin-polarised) on 4 vCPUs (AMD EPYC).", "r²SCAN+rVV10 single point, 12 runs (spin-polarised, light settings): from 23 s (10 atoms, 96 k-points) to 3.1 min (40 atoms, 24 k-points) on 16 vCPUs, summing to 9.7 min.", "r²SCAN+rVV10 relaxation, 3 runs (10 atoms): from 19 s (200 k-points, 4 steps) to 94 s (200 k-points, spin-polarised, 2 steps) on 16 vCPUs (AMD EPYC), summing to 3.2 min.", "r²SCAN+rVV10 single point with band energies (10 atoms, 200 k-points, bands at 126 k-points, spin-polarised): 1.7 min on 16 vCPUs (AMD EPYC).", "Together these used 4.0 vCPU-hours."]}}